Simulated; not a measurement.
{"property": "the formation energy of a kink in a step, from a kinked vicinal face", "crystal": "fcc Rh", "terrace": "(110)", "step": "the step along [1-10]", "kinked_faces": "(10 11 -2)", "series": ["Kinks in the step along [1-10] on Rh(110), by the kinks' spacing", "Kinks every 4 periods in the step along [1-10] between the (110) terraces of fcc crystals, by the crystal"], "method": "Plane-wave PAW DFT in VASP 6.6.1, in r²SCAN+rVV10, PBEsol, RPBE and LDA, with the dataset Rh (made for PBE), a cutoff of 400 eV and 0.3 eV of first-order Methfessel–Paxton smearing, from which the energies are extrapolated to none. In rVV10, b is 11.95. PBEsol relaxed the atoms, keeping their symmetry, until no force passed 0.009 eV/Å, with rough real-space projectors and at least 8 k-points in the whole zone. Each method's energy is a single point on that structure, stretched to the method's own bulk lattice, on at least 36 k-points in PBEsol and as dense a mesh in the others. Each slab's energy includes a small correction for the truncation of its Ewald sum. The runs have no spin. There is no spin–orbit, zero-point or thermal term. No reconstruction was tried, though some real faces and edges have one.", "definitions": "At a kink a step moves sideways by one row of atoms. Its energy is that of a vicinal face with regularly kinked steps, less that of its terraces, from flat slabs, and less that of the same length of straight step, from a vicinal face with nearly the same terraces' width and thickness. It includes the kinks' interaction at this spacing. The distance between thermal kinks is an estimate for independent single kinks with no vibrational entropy: a × (1 + exp(ε/kT)/2), where a is the spacing of the edge's atoms and ε is the kink's energy. Each slab was cut from the bulk crystal with a centre of inversion, so that its two faces are alike, and no atom is held. Lengths are in Å, and atoms are listed from the outermost in. Neighbours are those within 3.20 Å as cut. An atom's move and the mean change in its distances to them are from the slab as cut. Its d centre is the mean energy of its filled d states, relative to the Fermi level.", "kink_energy_meV": {"r²SCAN+rVV10": 284, "PBEsol": 285, "RPBE": 233, "LDA": 295}, "changes_in_PBEsol's_kink_energy_in_numerical_checks": {"slabs about 9.5 Å thick in place of 12.5": "+47 meV (17%)", "a k-mesh about 1.25 times as coarse each way": "+2 meV (1%)"}, "trial_with_spin": "In r²SCAN+rVV10, on the relaxation's k-mesh and begun with 1 μB on each transition-metal atom, the thinner kinked slab kept up to 0.57 μB on an atom, and changed in energy by -13 meV for each kink, with its terrace and all that lies beneath.", "mean_distance_between_thermal_kinks_nm": {"25 °C": {"r²SCAN+rVV10": 8500.0, "PBEsol": 8900.0, "RPBE": 1100.0, "LDA": 13000.0}, "200 °C": {"r²SCAN+rVV10": 140.0, "PBEsol": 150.0, "RPBE": 40.0, "LDA": 190.0}, "400 °C": {"r²SCAN+rVV10": 18.0, "PBEsol": 19.0, "RPBE": 7.6}}, "in_PBEsol": {"kinked_slabs": [{"kinks'_spacing_ang": 10.7, "terraces'_mean_width_ang": 9.9, "missing_neighbours_per_kink_beyond_the_straight_step's": 1.0, "face": "(10 11 -2)", "atoms": {"Rh": 98}, "thickness_in_the_terrace's_layers": 9.3, "cell_ang": [[11.322, 0.0, 0.0], [1.887, 9.435, 0.0], [0.0, 0.0, 24.2]], "upper_face's_atoms_that_lack_neighbours": ["Rh at 6.34 4.98 18.05; 6 neighbours; moved by +0.05 +0.01 -0.16; bonds -2.9%; d centre -2.22 eV", "Rh at 8.81 4.12 17.93; 7 neighbours; moved by +0.01 +0.03 -0.15; bonds -2.3%; d centre -2.39 eV", "Rh at 11.31 3.24 17.81; 7 neighbours; moved by -0.01 +0.03 -0.14; bonds -2.0%; d centre -2.35 eV", "Rh at 2.53 2.35 17.69; 7 neighbours; moved by +0.02 +0.02 -0.13; bonds -1.9%; d centre -2.35 eV", "Rh at 5.04 1.46 17.58; 7 neighbours; moved by +0.00 +0.02 -0.11; bonds -1.9%; d centre -2.34 eV", "Rh at 7.55 0.57 17.46; 7 neighbours; moved by +0.00 +0.01 -0.11; bonds -1.9%; d centre -2.35 eV", "Rh at 11.96 9.13 17.33; 7 neighbours; moved by +0.00 +0.01 -0.11; bonds -1.9%; d centre -2.36 eV", "Rh at 3.15 8.25 17.21; 7 neighbours; moved by +0.00 +0.01 -0.11; bonds -2.0%; d centre -2.37 eV", "Rh at 5.66 7.33 17.12; 8 neighbours; moved by -0.01 -0.03 -0.07; bonds -1.3%; d centre -2.50 eV", "Rh at 8.17 6.47 17.01; 9 neighbours; moved by +0.00 -0.01 -0.06; bonds -1.3%; d centre -2.67 eV", "Rh at 10.70 5.59 16.89; 9 neighbours; moved by +0.00 -0.01 -0.05; bonds -1.2%; d centre -2.67 eV", "Rh at 1.88 4.70 16.77; 9 neighbours; moved by -0.01 -0.02 -0.04; bonds -1.2%; d centre -2.67 eV", "Rh at 4.40 3.85 16.70; 10 neighbours; moved by +0.00 +0.01 +0.01; bonds -0.5%; d centre -2.78 eV", "Rh at 6.92 2.94 16.58; 11 neighbours; moved by +0.00 -0.02 +0.02; bonds -0.6%; d centre -3.02 eV", "Rh at 9.44 2.06 16.45; 11 neighbours; moved by +0.00 -0.01 +0.01; bonds -0.6%; d centre -3.03 eV", "Rh at 0.63 1.19 16.33; 11 neighbours; moved by +0.00 +0.00 +0.01; bonds -0.5%; d centre -3.02 eV", "Rh at 3.15 0.29 16.21; 11 neighbours; moved by +0.01 -0.03 +0.02; bonds -0.4%; d centre -2.99 eV", "Rh at 7.55 8.85 16.09; 11 neighbours; moved by +0.00 -0.02 +0.03; bonds -0.3%; d centre -2.98 eV", "Rh at 10.06 7.96 15.97; 11 neighbours; moved by +0.00 -0.03 +0.04; bonds -0.3%; d centre -2.97 eV", "Rh at 12.58 7.09 15.84; 11 neighbours; moved by +0.00 -0.02 +0.03; bonds -0.4%; d centre -2.99 eV", "Rh at 3.76 6.21 15.72; 11 neighbours; moved by -0.02 -0.02 +0.04; bonds -0.3%; d centre -2.98 eV"]}], "straight_slab": {"terraces'_width_ang": 9.4, "face": "(5 5 -1)", "thickness_in_the_terrace's_layers": 9.2, "cell_ang": [[2.669, 0.0, 0.0], [1.334, 9.529, 0.0], [0.0, 0.0, 23.6]], "upper_face's_atoms_that_lack_neighbours": ["Rh at 2.67 3.02 17.48; 7 neighbours; moved by +0.00 +0.03 -0.13; bonds -2.0%; d centre -2.35 eV", "Rh at 1.33 8.79 16.97; 7 neighbours; moved by +0.00 +0.01 -0.12; bonds -1.9%; d centre -2.36 eV", "Rh at 1.33 5.03 16.51; 9 neighbours; moved by +0.00 -0.01 -0.05; bonds -1.2%; d centre -2.67 eV", "Rh at 1.33 1.30 16.04; 11 neighbours; moved by +0.00 -0.01 +0.02; bonds -0.6%; d centre -3.01 eV", "Rh at 2.67 7.07 15.53; 11 neighbours; moved by +0.00 -0.03 +0.03; bonds -0.3%; d centre -2.97 eV"]}}, "bulk_lattices_ang": {"r²SCAN+rVV10": {"a": 3.795}, "PBEsol": {"a": 3.774}, "RPBE": {"a": 3.848}, "LDA": {"a": 3.754}}, "doubts": ["Some of these results are doubtful; see the notes after them."], "notes_on_the_results": {"doubts": ["A numerical check moves PBEsol's 285 meV by 47 meV, so the values may be off by about as much.", "In r²SCAN+rVV10, spin lowers the thinner kinked slab by 13 meV for each kink, so that method's values, which are without spin, aren't of its lowest state. The other methods weren't tried with spin."]}, "run_times": ["r²SCAN+rVV10 fit of a bulk lattice, in VASP (1 atoms): 94 s on 16 vCPUs (AMD EPYC).", "PBEsol fit of a bulk lattice, in VASP (1 atoms): 28 s on 16 vCPUs (Intel Xeon).", "RPBE fit of a bulk lattice, in VASP (1 atoms): 28 s on 16 vCPUs (AMD EPYC).", "LDA fit of a bulk lattice, in VASP (1 atoms): 46 s on 16 vCPUs (AMD EPYC).", "PBEsol relaxation of a slab, in VASP, 16 runs (6 to 23 atoms): 149 to 2,265 s each on 16 vCPUs (AMD EPYC, Intel Xeon).", "r²SCAN+rVV10 single point of a slab, in VASP, 15 runs (6 to 23 atoms): 503 to 4,604 s each on 16 vCPUs (AMD EPYC, Intel Xeon).", "PBEsol relaxation of a slab, in VASP, 2 runs (75 to 98 atoms): 928 to 2,252 s each on 32 vCPUs (AMD EPYC).", "r²SCAN+rVV10 single point of a slab, in VASP, 3 runs (75 to 98 atoms): 647 to 12,323 s each on 32 vCPUs (AMD EPYC).", "PBEsol single point of a slab, in VASP, 17 runs (6 to 23 atoms): 206 to 2,287 s each on 16 vCPUs (AMD EPYC, Intel Xeon).", "PBEsol single point of a slab, in VASP, 3 runs (75 to 98 atoms): 3,986 to 7,974 s each on 32 vCPUs (AMD EPYC, Intel Xeon).", "RPBE single point of a slab, in VASP, 15 runs (6 to 23 atoms): 170 to 1,682 s each on 16 vCPUs (AMD EPYC).", "RPBE single point of a slab, in VASP (98 atoms): 12,421 s on 32 vCPUs (Intel Xeon).", "LDA single point of a slab, in VASP, 15 runs (6 to 23 atoms): 179 to 2,414 s each on 16 vCPUs (AMD EPYC, Intel Xeon).", "LDA single point of a slab, in VASP (98 atoms): 9,864 s on 32 vCPUs (AMD EPYC)."]}